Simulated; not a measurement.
{"formula": "Cs2PbNp2Se6", "space_group": "C2/m", "property": "effective masses", "method": {"name": "r²SCAN+rVV10 without spin–orbit coupling or phonons, as the bare bands' conductivity masses, averaged over each edge's carriers at 300 K", "program": "The DFT code and BoltzTraP2 26.3.1"}, "notes": ["A carrier's mass is the harmonic mean over directions.", "The distance to the next band is the least at one k-point, among the states within 0.1 eV of the edge.", "The masses are averaged over magnetic domains.", "The moments are held in their order, which a real crystal may have lost at 300 K. Another order, even of nearly the same energy, can halve or double a heavy mass.", "Values are capped at 50 mₑ. A heavier mass is only rough, and the interpolation's noise can make it far too light.", "The magnetic cell is 4 times as large as the crystal's primitive cell. That folds the bands, so the next band can be the same one, brought from another wavevector.", "In reality an actinide's 5f bands are much changed by spin–orbit coupling and by correlation, which are left out, so the figures for any edge that is made of them are only a rough guide.", "The remaining notes are on the crystal's structure and ground state.", "A partly filled 5f shell has several states in r²SCAN, and a calculation can end in one that is up to 0.1 eV per atom above the lowest, with another gap and another ranking of the magnetic orders.", "The ground state's moments on neptunium are the spins alone, without the orbital moments that spin–orbit coupling brings. The real moments on neptunium, and their order, may be quite different, or they may vanish.", "r²SCAN puts the filled 5f levels of neptunium too high and the empty ones too low, so the real gap may be much wider than r²SCAN's. The ground state leaves out spin–orbit coupling, which may narrow or close its gap.", "r²SCAN+rVV10 can choose the wrong magnetic order, or give one to a crystal that really has none."], "caution": "Some of these results are doubtful; see the notes after them.", "structure": {"cell": {"a": 7.349, "b": 12.794, "c": 8.69, "beta": 104.97}, "sites": [["Cs", "4g", 0, 0.1574, 0], ["Pb", "2c", 0, 0, 0.5], ["Np", "4h", 0, 0.334, 0.5], ["Se", "4i", 0.3028, 0, 0.312], ["Se", "8j", 0.2351, 0.1794, 0.6858]], "relaxed_in": "r²SCAN+rVV10", "starting_structure": "a calculated one from the Alexandria database"}, "values": {"electron_mass_mₑ": 30, "electron_masses_by_direction_mₑ": {"along a": 16, "along b": 30, "normal to the ab plane": "over 50"}, "electron_density_of_states_mass_mₑ": 10, "effective_density_of_conduction_states_at_300_K_per_cm3": 8e+20, "distance_to_the_next_conduction_band_of_its_spin_eV": 0.0, "hole_mass_mₑ": 6.3, "hole_masses_by_direction_mₑ": {"along b": 4.2, "at 3° from a": 4.8, "at 3° from the normal to the ab plane": 39}, "hole_density_of_states_mass_mₑ": 5.2, "effective_density_of_valence_states_at_300_K_per_cm3": 3e+20, "distance_to_the_next_valence_band_of_its_spin_eV": 0.01}, "ground_state": {"method": "r²SCAN+rVV10", "program": "dft", "energy_above_hull_meV_per_atom": 0, "magnetic_order": "antiferromagnetic"}, "notes_on_the_results": {"notes": ["Electrons: 15.5 mₑ along a, 30.2 along b and 730 normal to the ab plane, with a harmonic mean of 30.3. Their density-of-states mass, with all bands and valleys, is 10.1 mₑ. At the edge's own wavevector, the next band of its spin lies 0.07 eV higher. Among the states within 0.1 eV of the edge, that vertical distance falls to zero.", "A check of the slopes at some points suggests that the interpolation makes the electrons about 10% too heavy.", "A check of the slopes at some points suggests that the interpolation makes the holes about 8% too heavy."], "on_the_method": {"known_error": "We have no test on magnets or on bands as narrow as its electrons' and holes', whose masses depend strongly on the functional, and whose real carriers often hop as small polarons."}}, "run_times": {"this_property": ["r²SCAN+rVV10 single point with band energies, 8 runs (44 atoms, 30 k-points, spin-polarised): from 9.8 min (bands at 26 k-points) to 39 min (bands at 160 k-points) on 16 vCPUs, summing to 3.6 h.", "BoltzTraP2, band interpolation and Boltzmann transport (44 atoms, 34 bands, 276 irreducible k-points): 5 s on 4 vCPUs (AMD EPYC).", "Together these used 57 vCPU-hours."]}}